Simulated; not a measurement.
{"formula": "Rb4Ag2BiAs", "space_group": "Amm2", "property": "electric field gradients and quadrupole couplings", "method": {"name": "r²SCAN+rVV10", "program": "dft", "known_error": "In our tests on 74 crystals, 83 quadrupole couplings of various elements lay typically 10% from the measured ones, and within 25% four times in five, though small ones can be far off."}, "notes": ["The gradients are for atoms at rest. Vzz is the tensor's principal value of largest size. A coupling is the size of eQVzz/h, for the isotope's tabulated quadrupole moment Q (Stone, IAEA, INDC(NDS)-0833, 2021, and for Bi arXiv:2503.19488). A site's number counts its element's sites in the structure's order. The gradients are calculated with harder PAW data than usual, which can change the gradients at elements other than Bi by about a tenth.", "Spin–orbit coupling is left out, which can move the gradients at and beside Bi. In our tests it moved some heavy elements' by next to nothing, and Bi's in Bi₂Se₃ by over half.", "The remaining notes are on the crystal's structure and ground state.", "The gap in r²SCAN+rVV10 is typically 20 to 30% too narrow, by our tests.", "With spin–orbit coupling a gap in r²SCAN+rVV10 is usually too narrow, so it needn't be nearer the real one than the gap without."], "caution": "Some of these results are doubtful; see the notes after them.", "structure": {"cell": {"a": 6.39, "b": 10.737, "c": 8.242}, "sites": [["Rb", "4d", 0, 0.1637, 0], ["Rb", "4e", 0.5, 0.1773, 0.2958], ["Ag", "4c", 0.2684, 0, 0.6716], ["Bi", "2a", 0, 0, 0.4085], ["As", "2b", 0.5, 0, 0.9218]], "relaxed_in": "r²SCAN+rVV10", "starting_structure": "a calculated one from the Open Quantum Materials Database"}, "values": {"sites": {"Rb1": {"Vzz_1e21_V_per_m2": -1.7, "asymmetry": 0.64, "isotope": "87Rb", "quadrupole_coupling_size_MHz": 5.48, "highest_NQR_line_MHz": 2.93}, "Rb2": {"Vzz_1e21_V_per_m2": -3.4, "asymmetry": 0.11, "isotope": "87Rb", "quadrupole_coupling_size_MHz": 11.0, "highest_NQR_line_MHz": 5.49}, "Ag": {"Vzz_1e21_V_per_m2": -20.2, "asymmetry": 0.09}, "Bi": {"Vzz_1e21_V_per_m2": -23.5, "asymmetry": 0.57, "Vzz_axis": "along b", "isotope": "209Bi", "quadrupole_coupling_size_MHz": 240, "highest_NQR_line_MHz": 38.9}, "As": {"Vzz_1e21_V_per_m2": -6.49, "asymmetry": 0.95, "isotope": "75As", "quadrupole_coupling_size_MHz": 48.8, "highest_NQR_line_MHz": 27.8}}}, "ground_state": {"method": "r²SCAN+rVV10", "program": "dft", "energy_above_hull_meV_per_atom": 7, "magnetic_order": "none"}, "notes_on_the_results": {"notes": ["By Löwdin's projections, Bi's p orbital along the axis of Vzz holds 1.62 electrons, and the two across it 1.45 each on average. These counts move charge from anions to cations, so they compare only between sites with like neighbours, and to about 0.03 electron. In our tests an imbalance of under 0.2 electron followed the gradient poorly.", "Where the asymmetry is near 1, Vzz's sign and axis say little."]}, "run_times": {"this_property": ["r²SCAN+rVV10 single point with electric field gradients (8 atoms, 144 k-points, 800 eV cutoff): 84 s on 4 vCPUs (Intel Xeon).", "r²SCAN+rVV10 single point (8 atoms, 144 k-points): 30 s on 4 vCPUs (Intel Xeon).", "Together these used 7.6 vCPU-minutes."]}}